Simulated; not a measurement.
{"property": "hyperfine couplings of a paramagnetic defect, as ESR and ENDOR would see them", "host": "rutile SnO₂", "formula": "SnO2", "defect": "Sb on a site of Sn next to Zn on a site of Sn", "symbol": "Sb_Sn–Zn_Sn", "charge": 1, "spin_S": "1", "method": "Every coupling is calculated by DFT, and not measured, in the plane-wave PAW program VASP 6.6.1 (a patched build), with the tensors as in Szász, Hornos, Marsman and Gali (Phys. Rev. B 88, 075202). Each is under its method's name: the screened hybrid HSE06; DD-PBE0, an unscreened hybrid with a share of 1/ε∞ = 0.243 of exact exchange (with ε∞ from r²SCAN in our DFT code); the meta-GGA r²SCAN; or the GGA PBEsol. With less exact exchange a trapped carrier tends to spread further. The cell has 120 sites, on r²SCAN's lattice from our DFT code, with the Γ point alone, a cutoff of 400 eV and the PAW files O, Sb_d_GW, Sn_d_GW and Zn_GW. The starting structure and the spin came from an earlier search over sites, shapes and spins, in r²SCAN and HSE06 in our DFT code. HSE06 relaxed it at that spin, aiming at forces under 0.05 eV/Å. Each method was then made self-consistent at that one structure and spin, from HSE06's orbitals. The contact term includes VASP's perturbative term for the core's polarisation at O, which VASP finds with a GGA's potential in every method. It leaves out the frozen core's polarisation at Sb, Sn and Zn. No zero-field splitting is given, since this method can't give one for spins on heavier atoms or on separate anions. The calculation is scalar-relativistic, with no spin–orbit coupling, and so has no g shift and no orbital term. It has no vibrations either. Nuclear spins, moments and abundances are from EasySpin's table, after Stone (IAEA INDC(NDS)-0658 and 0650). For Zn the quadrupole moment is from Stone's later table (INDC(NDS)-0833).", "lab_check": "For nuclei other than transition-metal guests' own, the method passed its check against 73 measured couplings of 45 centres: HSE06's median error in a coupling's size was 7%, with 65 within 30%. DD-PBE0's was 7%, r²SCAN's 10% and PBEsol's 19%. HSE06's median error in 16 measured quadrupole couplings' sizes was 8%, and 58 of 71 centres had the point group of their source's model. Signs weren't checked, and many of the measured values were read from abstracts or from others' tables. Another 8 measured centres have no finished calculation.", "known_error": "In tests in HSE06 on a few centres, the largest coupling of the atom with the most spin changed by up to 7% in a cell twice as large (5 centres, in SiC, AlN, Si₃N₄ and HfO₂), by up to 3% with a higher cutoff and finer grids (9 centres), and by under 1% when relaxed further (10). In the first two of those tests, weaker couplings changed by up to 11% and 6%. All of those were at the Γ point. For five more centres in smaller cells of InGaZnO₄, In₂O₃ and ZnO, three of them at a mean-value point, the higher cutoff and finer grids changed none by over 4%. In narrower gaps the spin reaches further, and the errors are larger: for Se⁺ in Si, in PBEsol, 512 sites on a mesh changed the nearest Si's coupling by about 20%, and a weaker one by over a factor of two. Each PAW file was tested on a few small radicals or free ions, against all-electron X2C in PySCF in the same functional, with the coupling's operator by our own code. Each isotope below has VASP's error in a for the worst test with s-like spin, and for the worst with pure p or d spin, whose a comes from polarisation alone, where there was such a test. Those errors are percentages of the all-electron HSE06 value, and a positive one lies on the side away from zero. With p or d spin, much of r²SCAN's and PBEsol's difference from HSE06 in a is this error in the core's treatment, so b and the atoms' spins compare the functionals more fairly. The field gradients weren't tested in that way. Quadrupole couplings of B, Zn, Ga, Ge and In may be somewhat off. Searching 61 defects again, with three times the random moves, found a lower state at 7 of their 183 stable charges (4%).", "definitions": "Couplings are for H = S·A·I, with the state's whole spin S, and include the sign of the isotope's magnetic moment. The isotropic part a is the contact term. The axial part b is half of the dipolar principal value of largest size, so an axial tensor has a + 2b along its axis and a − b across it. At g = 2, 28.0 MHz splits a line by 1 mT. Vzz is the electric field gradient's principal value of largest size, and η is |Vxx − Vyy|/|Vzz|. In the methods other than HSE06, b and Vzz are from the principal values whose axes lie nearest to HSE06's. An atom's spin is the net spin, in electrons, of all the space that is nearer to it than to any other atom, so a vacancy's is shared among its neighbours. The parts by angular momentum are those within its PAW sphere, which misses much of a diffuse orbital and can take in some of a neighbour's. Places are in Å from the defect's middle. They and the axes are in the Cartesian frame of the primitive cell below. A small v is a vacancy.", "notes": ["In PBEsol the electrons didn't converge, or VASP stopped with an error, so no values are given there."], "structure_in_HSE06": {"in_words": "One Sb lies on a 6-fold site of Sn, with 6 O at 1.94 to 2.03 Å. One Zn lies on a 6-fold site of Sn, with 6 O at 1.95 to 2.29 Å. Those two atoms are 3.12 Å apart.", "atoms_as_element_x_y_z_spin": ["Sb 0.00 0.14 -1.55 0.00", "Zn 0.00 -0.14 1.55 0.00", "O -0.90 1.04 -0.08 0.01", "O -1.53 -1.35 1.62 0.01", "O 0.95 -0.79 -0.12 0.01", "O -1.42 -1.29 -1.60 0.00", "O -0.90 1.04 -3.12 0.00", "O 0.91 -0.76 -3.12 0.00", "O 1.44 1.57 -1.60 0.00", "O 0.95 -0.78 3.23 0.02", "O 1.40 1.58 1.62 0.92", "O -0.95 1.08 3.24 0.93"]}, "spin_on_all_atoms_by_element": {"HSE06": {"O": 2.03, "Sb": 0.0, "Sn": -0.03, "Zn": 0.0}, "DD-PBE0": {"O": 2.03, "Sb": 0.0, "Sn": -0.03, "Zn": 0.0}, "r²SCAN": {"O": 2.03, "Sb": 0.0, "Sn": -0.04, "Zn": 0.01}}, "isotopes": {"⁶⁷Zn": {"I": "5/2", "γ/2π_MHz/T": 2.669, "Q_barn": 0.122, "natural_abundance_percent": 4.1, "tests_on_radicals": {"with s-like spin": {"all_electron_a_in_HSE06_MHz": 577, "VASP's_error_percent": {"HSE06": -2, "r²SCAN": -1, "PBEsol": 0}}, "VASP's_error_in_b_in_HSE06_percent": 3}}, "¹²¹Sb": {"I": "5/2", "γ/2π_MHz/T": 10.255, "Q_barn": -0.543, "natural_abundance_percent": 57.21, "tests_on_radicals": {"with s-like spin": {"all_electron_a_in_HSE06_MHz": 2781, "VASP's_error_percent": {"HSE06": 3, "r²SCAN": -2, "PBEsol": 7}}, "with pure p spin": {"all_electron_a_in_HSE06_MHz": -213, "VASP's_error_percent": {"HSE06": 0, "r²SCAN": 128, "PBEsol": -37}}, "VASP's_error_in_b_in_HSE06_percent": 0}}, "¹⁷O": {"I": "5/2", "γ/2π_MHz/T": -5.774, "Q_barn": -0.0256, "natural_abundance_percent": 0.038, "tests_on_radicals": {"with s-like spin": {"all_electron_a_in_HSE06_MHz": -275, "VASP's_error_percent": {"HSE06": 3, "r²SCAN": 15, "PBEsol": 6}}, "with pure p spin": {"all_electron_a_in_HSE06_MHz": -58.8, "VASP's_error_percent": {"HSE06": 5, "r²SCAN": 69, "PBEsol": 19}}, "VASP's_error_in_b_in_HSE06_percent": 2}}, "¹¹⁹Sn": {"I": "1/2", "γ/2π_MHz/T": -15.966, "natural_abundance_percent": 8.59, "tests_on_radicals": {"with s-like spin": {"all_electron_a_in_HSE06_MHz": -4108, "VASP's_error_percent": {"HSE06": -2, "r²SCAN": -3, "PBEsol": 4}}, "with pure p spin": {"all_electron_a_in_HSE06_MHz": -1134, "VASP's_error_percent": {"HSE06": -9, "r²SCAN": -22, "PBEsol": 8}}, "VASP's_error_in_b_in_HSE06_percent": 0}}}, "about_the_shells": "No symmetry was imposed on the runs. The approximate point group has those of the crystal's operations that keep the nearby atoms within 0.07 Å (0.2 Å in a flexible network, if its bonds match), and the main spins and their couplings within 15%, in HSE06 or on a mesh if one was run. Spins and tensors are averaged over it, since the supercell and its k-point often have less symmetry than the defect. Where they split like nuclei by more than that, the group found is too low. A shell is the nuclei of one element that lie about as far from the defect's middle and whose principal values match within about 5% of the largest, by symmetry or by chance. Its values are their mean, and its place, neighbours and axis are those of one of them. Only the defect's own atoms, those with the most spin and the most strongly coupled are given, and none that lies nearly as close to the defect's image in the next cell. The values are for one frozen structure, whose spin can be gathered on fewer atoms than ESR finds. A real centre that hops or tunnels between like distortions shows their average, and one on another of the host's sites may differ.", "approximate_point_group": "C1", "shells": [{"nucleus": "⁶⁷Zn", "count": 1, "role": "the defect's own", "place_Å": "0.00 -0.14 1.55", "from_the_nearest_atom_with_the_most_spin_Å": 2.29, "neighbours": "5 O at 1.95 to 2.22 Å", "spin_on_each_atom": {"HSE06": -0.003, "DD-PBE0": -0.003, "r²SCAN": 0.011}, "spin_in_its_sphere_in_HSE06": {"s": -0.003, "p": -0.005, "d": 0.005}, "isotropic_a_MHz": {"HSE06": -6.05, "DD-PBE0": -6.06, "r²SCAN": -8.46}, "axial_b_MHz": {"HSE06": 0.33, "DD-PBE0": 0.33, "r²SCAN": 0.98}, "principal_values_in_HSE06_MHz": [-6.58, -6.16, -5.39], "axis_of_b_in_HSE06": "0.90 0.40 -0.19", "quadrupole_coupling_eQVzz/h_MHz": {"HSE06": 14.4, "DD-PBE0": 14.5, "r²SCAN": 11.8}, "η_in_HSE06": 0.07}, {"nucleus": "¹²¹Sb", "count": 1, "role": "the defect's own", "place_Å": "0.00 0.14 -1.55", "from_the_nearest_atom_with_the_most_spin_Å": 4.97, "neighbours": "6 O at 1.94 to 2.03 Å", "spin_on_each_atom": {"HSE06": 0.0, "DD-PBE0": 0.0, "r²SCAN": -0.001}, "isotropic_a_MHz": {"HSE06": -3.16, "DD-PBE0": -3.19, "r²SCAN": -6.69}, "axial_b_MHz": {"HSE06": 0.19, "DD-PBE0": 0.19, "r²SCAN": 0.19}, "principal_values_in_HSE06_MHz": [-3.44, -3.26, -2.78], "axis_of_b_in_HSE06": "0.28 0.32 0.91", "quadrupole_coupling_eQVzz/h_MHz": {"HSE06": -91.0, "DD-PBE0": -90.8, "r²SCAN": -81.5}, "η_in_HSE06": 0.8}, {"nucleus": "¹⁷O", "count": 1, "role": "the one with the most spin in HSE06", "place_Å": "-0.95 1.08 3.24", "neighbours": "2 Sn at 2.14 to 2.16 Å and 1 Zn at 2.29 Å", "spin_on_each_atom": {"HSE06": 0.928, "DD-PBE0": 0.926, "r²SCAN": 0.834}, "spin_in_its_sphere_in_HSE06": {"s": 0.013, "p": 0.731}, "isotropic_a_MHz": {"HSE06": -25.2, "DD-PBE0": -25.0, "r²SCAN": -48.9}, "core's_part_of_a_in_HSE06_MHz": 57.8, "axial_b_MHz": {"HSE06": -67.1, "DD-PBE0": -67.1, "r²SCAN": -61.3}, "principal_values_in_HSE06_MHz": [-159, 42.2, 41.6], "axis_of_b_in_HSE06": "0.70 0.71 0.01", "quadrupole_coupling_eQVzz/h_MHz": {"HSE06": -14.2, "DD-PBE0": -14.2, "r²SCAN": -12.3}, "η_in_HSE06": 0.36}, {"nucleus": "¹⁷O", "count": 1, "place_Å": "1.40 1.58 1.62", "from_the_nearest_atom_with_the_most_spin_Å": 2.9, "neighbours": "2 Sn at 2.17 to 2.18 Å and 1 Zn at 2.22 Å", "spin_on_each_atom": {"HSE06": 0.924, "DD-PBE0": 0.923, "r²SCAN": 0.791}, "spin_in_its_sphere_in_HSE06": {"s": 0.013, "p": 0.731}, "isotropic_a_MHz": {"HSE06": -24.8, "DD-PBE0": -24.6, "r²SCAN": -46.4}, "core's_part_of_a_in_HSE06_MHz": 58.0, "axial_b_MHz": {"HSE06": -66.4, "DD-PBE0": -66.4, "r²SCAN": -57.4}, "principal_values_in_HSE06_MHz": [-158, 42.6, 40.7], "axis_of_b_in_HSE06": "-0.66 0.75 -0.03", "quadrupole_coupling_eQVzz/h_MHz": {"HSE06": -13.7, "DD-PBE0": -13.7, "r²SCAN": -11.0}, "η_in_HSE06": 0.11}, {"nucleus": "¹¹⁹Sn", "count": 1, "place_Å": "2.42 2.56 -0.03", "from_the_nearest_atom_with_the_most_spin_Å": 4.92, "neighbours": "6 O at 2.02 to 2.17 Å", "spin_on_each_atom": {"HSE06": -0.007, "DD-PBE0": -0.007, "r²SCAN": -0.007}, "spin_in_its_sphere_in_HSE06": {"s": -0.004, "p": -0.007, "d": -0.002, "f": 0.001}, "isotropic_a_MHz": {"HSE06": 76.2, "DD-PBE0": 76.0, "r²SCAN": 88.7}, "axial_b_MHz": {"HSE06": 3.17, "DD-PBE0": 3.13, "r²SCAN": 2.79}, "principal_values_in_HSE06_MHz": [82.6, 74.5, 71.7], "axis_of_b_in_HSE06": "-0.55 -0.52 0.65"}, {"nucleus": "¹¹⁹Sn", "count": 1, "place_Å": "-2.46 2.59 3.20", "from_the_nearest_atom_with_the_most_spin_Å": 2.14, "neighbours": "6 O at 2.00 to 2.14 Å", "spin_on_each_atom": {"HSE06": -0.006, "DD-PBE0": -0.006, "r²SCAN": -0.008}, "spin_in_its_sphere_in_HSE06": {"s": -0.004, "p": -0.007, "d": -0.002, "f": 0.001}, "isotropic_a_MHz": {"HSE06": 71.6, "DD-PBE0": 71.3, "r²SCAN": 77.9}, "axial_b_MHz": {"HSE06": 2.66, "DD-PBE0": 2.63, "r²SCAN": 2.66}, "principal_values_in_HSE06_MHz": [76.9, 69.8, 68.1], "axis_of_b_in_HSE06": "-0.67 0.74 -0.06"}, {"nucleus": "¹¹⁹Sn", "count": 2, "place_Å": "0.09 0.05 4.83", "from_the_nearest_atom_with_the_most_spin_Å": 2.16, "neighbours": "6 O at 2.00 to 2.16 Å", "spin_on_each_atom": {"HSE06": -0.007, "DD-PBE0": -0.006, "r²SCAN": -0.007}, "spin_in_its_sphere_in_HSE06": {"s": -0.003, "p": -0.007, "d": -0.003, "f": 0.001}, "isotropic_a_MHz": {"HSE06": 66.5, "DD-PBE0": 66.4, "r²SCAN": 78.4}, "axial_b_MHz": {"HSE06": 3.15, "DD-PBE0": 3.12, "r²SCAN": 3.05}, "principal_values_in_HSE06_MHz": [72.8, 64.8, 61.8], "axis_of_b_in_HSE06": "0.60 -0.56 0.57"}, {"nucleus": "¹¹⁹Sn", "count": 1, "place_Å": "2.37 -2.22 3.21", "from_the_nearest_atom_with_the_most_spin_Å": 4.68, "neighbours": "6 O at 2.03 to 2.08 Å", "spin_on_each_atom": {"HSE06": -0.001, "DD-PBE0": -0.001, "r²SCAN": -0.001}, "spin_in_its_sphere_in_HSE06": {"s": -0.001, "p": -0.001}, "isotropic_a_MHz": {"HSE06": 12.7, "DD-PBE0": 12.6, "r²SCAN": 26.6}, "axial_b_MHz": {"HSE06": 0.2, "DD-PBE0": 0.2, "r²SCAN": 0.15}, "principal_values_in_HSE06_MHz": [13.1, 12.6, 12.3], "axis_of_b_in_HSE06": "0.84 -0.50 -0.21"}], "agreement_between_methods": {"about": "Each is against HSE06. The overlap is 1 − Σ|s − s′|/Σ(|s| + |s′|) over all atoms, and is 1 where their spins are the same. The counts and the mean are over the shells above that have a principal value of 5 MHz or more in HSE06, and the mean is of the changes' sizes, in the principal value whose axis lies nearest to that of HSE06's largest. DD-PBE0 has nearly HSE06's share of exact exchange in this host, so their agreement is little test.", "DD-PBE0": {"overlap_of_the_atoms'_spins": 1.0, "shells_with_the_same_sign_of_a": "7 of 7", "same_strongest_shell": true, "mean_change_in_the_largest_principal_value_percent": 0}, "r²SCAN": {"overlap_of_the_atoms'_spins": 0.89, "shells_with_the_same_sign_of_a": "7 of 7", "same_strongest_shell": true, "mean_change_in_the_largest_principal_value_percent": 27}}, "host_crystal": {"space_group": "P4_2/mnm", "primitive_cell_Å": ["0.0000 0.0000 3.2007", "4.7596 0.0000 0.0000", "0.0000 4.7596 0.0000"], "supercell_matrix": [[-2, 2, -1], [2, -1, -2], [-2, -2, 1]], "nearest_image_Å": 12.4}, "run_times": ["a rough start in PBEsol or PBEsol+U, an HSE06 relaxation, and the couplings in HSE06 and then in the three other methods, in VASP (120 atoms): 10,436 s on 16 vCPUs (AMD EPYC)."]}